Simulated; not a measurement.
{"formula": "WO3", "space_group": "Pbcn", "property": "point defect", "of": {"defect": "interstitial O"}, "method": {"name": "HSE06 supercell at one k-point, with the atoms held where r²SCAN left them after a search in PBEsol, and corrected for its size", "program": "VASP 6.6.1, with our DFT code for the band gap and the permittivities, and pydefect 0.10.1 for the correction", "known_error": "This sort of defect wasn't checked systematically, but donors' levels deeper than 0.1 eV were 0.3 eV from measured ones on average, and anion vacancies' 0.5 eV."}, "notes": ["Charges from +2 to −2 were calculated, in a supercell of 64 atoms whose images lie 10.5 Å apart. There, at one mean-value k-point, away from Γ, VASP relaxed 19 defect structures with PBEsol, and then, with r²SCAN, the best at each charge that the defect held. A relaxation stops, often at its first step in the second functional, once it is predicted to gain under 4 meV more in the first or 8 meV in the second, and that gain is counted. One that runs out of steps may have up to 50 meV left. The size correction (after Kumagai and Oba) uses a static permittivity of 11 to over 200 by axis.", "Only its likeliest places were calculated, so a lower one may have been missed. Only the nearest neighbours are listed, so longer bonds may be left out.", "In such a compound of W, HSE06's gap may be too wide as well as too narrow, and the levels' depths err with it.", "The remaining notes are on the crystal's structure and ground state.", "A measured crystal that otherwise matches it is reported with a distortion to a lower symmetry, which the calculated one lacks.", "The gap in r²SCAN is typically 20 to 30% too narrow, by our tests."], "caution": "Some of these results are doubtful; see the notes after them.", "values": {"host_band_gap_eV": 2.88, "stable_charges": [2, 0, -2], "further_charges_may_be_stable": true, "transition_levels": [{"charges": "+2/0", "above_valence_band_eV": 1.75, "below_conduction_band_eV": 1.13}, {"charges": "0/-2", "above_valence_band_eV": 2.49, "below_conduction_band_eV": 0.39}]}, "structure": {"cell": {"a": 7.338, "b": 7.769, "c": 7.58}, "sites": [["W", "8d", 0.2482, 0.2181, 0.0279], ["O", "8d", 0.0004, 0.2206, 0.9655], ["O", "8d", 0.2144, 0.2424, 0.2594], ["O", "8d", 0.2181, 0.4948, 0.0122]], "relaxed_in": "r²SCAN", "starting_structure": "a calculated one from the Materials Project"}, "ground_state": {"method": "r²SCAN", "program": "our DFT code", "energy_above_hull_meV_per_atom": 0, "magnetic_order": "none"}, "notes_on_the_results": {"notes": ["VASP then ran HSE06 on five of the defect's structures and on the perfect cell, with the atoms held. Those are the states that were stable in r²SCAN or might become so, and the hybrid hasn't tested any other charge. The valence-band top is the perfect cell's highest level, moved by r²SCAN's step from its k-point to the true top, and the gap of 2.9 eV is HSE06's by our DFT code. These values leave out spin–orbit coupling, which narrows the ground state's gap by 0.07 eV.", "As the Fermi level rises through the gap, the defect's charge goes from +2 to 0, then −2. (+2/0) lies 1.75 eV above the valence-band top and 1.13 eV below the conduction-band bottom. It takes more than one electron at once, but there the charge +1 lies 0.04 eV higher, so near that a negative U isn't shown. (0/−2) lies 2.49 eV above the valence-band top and 0.39 eV below the conduction-band bottom. It takes more than one electron at once (negative U), and there the charge −1 lies 0.55 eV higher.", "Counting from the valence-band top, the study from r²SCAN's energies, in the same gap, has (+2/0) at 1.68 eV; (0/−2) at 2.34 eV.", "At a charge of −2, it has 1 W at 1.71 Å. At a charge of 0, it has 1 O at 1.47 Å. At a charge of +2, it has 2 O at 1.45 Å.", "At a charge of +1, HSE06 leaves a force of 1.9 eV/Å, net of any in the perfect cell, on an atom of a localised state that misses being stable by 0.04 eV, so that state might gain up to some tenths of an eV by relaxing."]}, "run_times": {"this_property": ["Our DFT code, HSE06 single point (32 atoms, 3×3×3 k-mesh): 70 s on 16 vCPUs (AMD EPYC).", "Our DFT code, r²SCAN single point with band energies (32 atoms, 54 k-points, bands at 4 k-points): 9 s on 16 vCPUs (AMD EPYC).", "Our DFT code, r²SCAN DFPT Γ-point phonons, permittivity and Born charges with their ground state (32 atoms, 36 k-points, further k-points of its own for the field's response): 3.5 min on 16 vCPUs (AMD EPYC).", "Our DFT code, r²SCAN DFPT Γ-point phonons with their ground state (32 atoms, 128 k-points): 3.9 min on 16 vCPUs (AMD EPYC).", "pydefect, finite-size charge corrections, 21 runs: 2 to 4 s each on 4 vCPUs, summing to 54 s.", "Its runs, timed or not, include those on the perfect crystal, and the semilocal search for the defect's structures."]}}